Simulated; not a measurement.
{"material": "TiAl(101) on ZrO₂(−111) (baddeleyite structure)", "family": "metal films on oxides and halides", "design": {"metal": "TiAl(101)", "substrate": "ZrO2(-111)"}, "interface": "TiAl(101) on ZrO₂(−111) (baddeleyite structure)", "metal_structure": "L1₀", "model": "A clean film on a clean face, at 0 K. It is strained to a common cell with at least six of its atoms to a layer, and never to a smaller one or a multiple of that, even where the two lattices match, so it usually meets the face at many different sites. The work of adhesion is the work to part them, or twice the metal's surface energy if that is less. The contact angle follows from it by the Young–Dupré equation.", "method": "r²SCAN+rVV10 with PAW at 450 eV, in the DFT code. The learned potential PET-MAD searched for the face's reconstruction and the film's placing, and DFT relaxed the lowest that it found, with the ceramic's lower half held and the film's outer layers rigid. There is no dipole correction. Each material's crystal and surface energy, and an insulator's band edges, were calculated once beforehand, and aren't among this design's timed runs.", "check_against_measurements": {"summary": "The work of adhesion was compared with published wetting, mostly read at second hand (Harding 1970, Ogino 1973, Li 1992, Gladkikh 2015, and others). Nearly all is of liquid drops, whose works were divided by 0.78, the median ratio of the liquids' measured tensions to the calculated surface energies. On 46 pairs, changes were 0.73 J/m² off, against 0.84 for predicting none, but changes of substrate alone were no better than predicting none, and Fe, Co and Ni on silica came out about 1 J/m² too low. So the least change is supported only for a change of metal. A single contact angle, fitted to all pairs, does better, at 0.60. Pairs that reacted in the laboratory were left out, though some are allowed here, such as Ti on MgO. The angle was not scored, and the height and the barrier are unchecked. Three pairs that were found later, on Y₂O₃ and BaTiO₃, were missed by 0.4 to 0.6 J/m², and leave those figures nearly as they are. Only 16 of the listed crystals were compared, so the rest are unchecked, as are films of Sb, Bi and compounds.", "properties": {"work of adhesion": {"bar": "missed, with an error in a change of 0.73 J/m² where at most 0.45 was allowed, and 73% of signs right where 80% were needed", "least_change_taken_as_resolved": "0.8 J/m²"}}, "failed": {"a work of adhesion's change between two substrates": "an error in a change of 0.68 J/m², against a bar of 0.45 and 0.60 for predicting no change"}}, "warnings": ["The film is perfectly ordered, and none of its elements is let gather at a face. Its contact angle is only formal."], "caution": "Some of these results are doubtful; see the notes after them.", "work_of_adhesion_J_per_m2": 1.57, "work_to_part_J_per_m2": 1.57, "work_to_part_before_sides_relax_J_per_m2": 3.09, "work_to_part_by_PET_MAD_J_per_m2": 1.26, "given_back_as_sides_relax_J_per_m2": {"film": 0.37, "ceramic": 1.15}, "contact_angle_degrees": 104, "metal_surface_energy_J_per_m2": 2.05, "ceramic_surface_energy_mean_of_both_faces_J_per_m2": 1.38, "first_layer_above_highest_ceramic_atom_angstrom": 1.23, "first_layer_to_nearest_ceramic_atom": {"Al–O": {"least_angstrom": 1.84, "mean_angstrom": 2.65, "film_atoms": 10, "film_atoms_near_the_least": 3, "near_means_within_angstrom": 0.35}, "Al–Zr": {"least_angstrom": 2.84, "mean_angstrom": 3.14, "film_atoms": 10, "film_atoms_near_the_least": 6, "near_means_within_angstrom": 0.35}, "Ti–O": {"least_angstrom": 1.86, "mean_angstrom": 2.17, "film_atoms": 10, "film_atoms_near_the_least": 6, "near_means_within_angstrom": 0.35}, "Ti–Zr": {"least_angstrom": 2.88, "mean_angstrom": 3.09, "film_atoms": 10, "film_atoms_near_the_least": 8, "near_means_within_angstrom": 0.35}}, "in_the_top_angstrom_of_a_cell_of_the_bare_face": "4 O and 1 Zr", "area_angstrom2": 133.0, "film_principal_strains": [-0.0099, -0.0292], "angle_as_laid_between_film_shortest_in_plane_bond_and_face_shortest_repeat_degrees": 74.6, "k_mesh": [4, 2, 1], "electron_barrier_with_HSE06_edges_eV": 1.2, "ceramic_HSE06_gap_on_its_mesh_eV": 5.23, "barrier_range_over_the_middle_atoms_eV": 0.74, "barrier_definition": "The bulk's HSE06 conduction edge, lined up on the electrostatic potential at the slab's middle atoms, less the slab's r²SCAN+rVV10 Fermi level. The range is the span of those atoms' line-ups. That span is between single sites of a thin, relaxed slab, and isn't the mean's error. In 173 test designs the innermost atoms alone moved the mean by at most about 0.25 eV.", "bulk_HSE06_and_r2SCAN_edges_seconds_on_16_CPUs": 103, "crystals": ["ZrO₂ is indexed in P21/c, with a = 5.131 Å, b = 5.232 Å, c = 5.290 Å, β = 99.2°, as DFT relaxed it.", "TiAl is indexed in P4/mmm, with a = 2.806 Å, c = 4.057 Å, as DFT relaxed it. It started from the Materials Project's entry mp-1953, which PET-MAD relaxed first."], "structure_relaxed_by_PET_MAD": {"cell_angstrom": [[3.255, 6.566, 0.0], [-17.009, 6.566, 0.0], [0.0, 0.0, 28.413]], "elements": ["O", "O", "O", "O", "O", "O", "O", "O", "O", "Zr", "Zr", "Zr", "O", "O", "O", "Zr", "Zr", "Zr", "Zr", "Zr", "Zr", "O", "O", "O", "Zr", "Zr", "Zr", "O", "O", "O", "O", "O", "O", "O", "O", "O", "O", "O", "O", "O", "O", "O", "O", "O", "O", "Zr", "Zr", "Zr", "O", "O", "O", "Zr", "Zr", "Zr", "Zr", "Zr", "Zr", "O", "O", "O", "Zr", "Zr", "Zr", "O", "O", "O", "O", "O", "O", "O", "O", "O", "O", "O", "O", "O", "O", "O", "O", "O", "O", "Zr", "Zr", "Zr", "O", "O", "O", "Zr", "Zr", "Zr", "Zr", "Zr", "Zr", "O", "O", "O", "Zr", "Zr", "Zr", "O", "O", "O", "O", "O", "O", "O", "O", "O", "Ti", "Ti", "Ti", "Ti", "Ti", "Ti", "Ti", "Ti", "Ti", "Ti", "Al", "Al", "Al", "Al", "Al", "Al", "Al", "Al", "Al", "Al", "Ti", "Ti", "Ti", "Ti", "Ti", "Ti", "Ti", "Ti", "Ti", "Ti", "Al", "Al", "Al", "Al", "Al", "Al", "Al", "Al", "Al", "Al", "Ti", "Ti", "Ti", "Ti", "Ti", "Ti", "Ti", "Ti", "Ti", "Ti", "Al", "Al", "Al", "Al", "Al", "Al", "Al", "Al", "Al", "Al", "Ti", "Ti", "Ti", "Ti", "Ti", "Ti", "Ti", "Ti", "Ti", "Ti", "Al", "Al", "Al", "Al", "Al", "Al", "Al", "Al", "Al", "Al"], "positions_angstrom": [[-8.527, 8.137, 5.5], [-1.772, 8.137, 5.5], [-15.281, 8.137, 5.5], [-5.552, 9.013, 5.938], [-2.052, 2.448, 5.938], [-12.307, 9.013, 5.938], [-10.285, 5.801, 6.017], [-3.531, 5.801, 6.017], [-13.785, 12.367, 6.017], [-3.543, 8.064, 6.373], [-0.044, 1.498, 6.373], [-10.298, 8.064, 6.373], [-6.641, 3.634, 6.358], [0.113, 3.634, 6.358], [-10.141, 10.199, 6.358], [-8.654, 4.407, 6.643], [-1.899, 4.407, 6.643], [-12.154, 10.973, 6.643], [-5.319, 5.115, 6.913], [1.436, 5.115, 6.913], [-12.073, 5.115, 6.913], [-7.284, 6.0, 6.698], [-0.53, 6.0, 6.698], [-14.039, 6.0, 6.698], [-7.156, 8.067, 6.938], [-3.656, 1.501, 6.938], [-13.91, 8.067, 6.938], [-7.359, 10.236, 7.44], [-3.859, 3.671, 7.44], [-14.114, 10.236, 7.44], [-5.155, 7.091, 7.634], [1.6, 7.091, 7.634], [-11.909, 7.091, 7.634], [-9.124, 8.015, 7.989], [-2.37, 8.015, 7.989], [-15.879, 8.015, 7.989], [-8.408, 4.09, 8.623], [-1.653, 4.09, 8.623], [-11.908, 10.656, 8.623], [-5.605, 4.805, 9.0], [1.15, 4.805, 9.0], [-12.359, 4.805, 9.0], [-6.884, 8.273, 9.226], [-3.384, 1.708, 9.226], [-13.639, 8.273, 9.226], [-7.13, 10.483, 9.546], [-3.63, 3.917, 9.546], [-13.884, 10.483, 9.546], [-10.166, 5.962, 9.634], [-3.412, 5.962, 9.634], [-13.666, 12.528, 9.634], [-5.38, 6.855, 9.808], [1.375, 6.855, 9.808], [-12.134, 6.855, 9.808], [-8.865, 7.52, 9.969], [-2.111, 7.52, 9.969], [-15.62, 7.52, 9.969], [-4.071, 8.398, 10.172], [-0.566, 1.832, 10.206], [-10.823, 8.421, 10.165], [-7.132, 3.86, 10.238], [-0.356, 3.882, 10.269], [-10.625, 10.45, 10.224], [-7.336, 6.083, 10.527], [-0.602, 6.095, 10.609], [-14.102, 6.101, 10.577], [-8.612, 9.542, 10.784], [-5.141, 2.965, 10.772], [-15.38, 9.608, 10.838], [-9.104, 3.717, 11.201], [-2.287, 3.795, 11.14], [-12.615, 10.289, 11.168], [-5.248, 6.613, 11.958], [1.548, 6.301, 11.812], [-11.912, 6.463, 11.848], [-9.08, 7.18, 12.122], [-2.305, 7.176, 12.236], [-15.685, 7.411, 12.174], [-6.845, 4.159, 12.349], [-0.14, 4.145, 12.504], [-10.365, 10.714, 12.333], [-7.201, 6.289, 12.646], [-0.345, 6.315, 12.756], [-13.813, 6.389, 12.71], [-7.096, 8.312, 13.301], [-3.427, 1.798, 12.858], [-13.68, 8.407, 13.59], [-9.013, 9.2, 12.906], [-5.355, 2.747, 12.96], [1.314, 2.732, 13.209], [-5.612, 9.885, 13.249], [-2.114, 3.364, 13.172], [-12.301, 9.992, 13.168], [-7.665, 10.734, 13.493], [-4.08, 4.347, 13.185], [-14.314, 10.879, 13.548], [-3.785, 6.377, 13.412], [3.041, 6.353, 13.178], [-10.571, 6.247, 13.448], [-3.986, 8.579, 13.747], [-0.713, 1.798, 13.553], [-10.898, 8.434, 13.555], [-8.606, 5.294, 13.851], [-1.838, 5.332, 14.203], [-12.099, 11.985, 13.685], [-6.359, 6.399, 14.666], [1.15, 6.255, 14.485], [-12.557, 5.861, 14.301], [-2.498, 6.371, 16.039], [-3.371, 8.898, 15.699], [-4.026, 11.63, 15.85], [-8.449, 10.652, 15.519], [-4.396, 14.47, 15.462], [-9.352, 13.036, 16.071], [-14.209, 11.465, 15.682], [-10.254, 15.441, 15.838], [-14.788, 14.444, 15.58], [-15.559, 16.995, 16.101], [-1.314, 10.883, 15.903], [-5.181, 6.899, 16.072], [-5.942, 9.742, 16.173], [-7.259, 15.107, 15.515], [-6.587, 12.629, 16.222], [-11.477, 10.92, 16.047], [-12.898, 16.237, 16.099], [-12.266, 13.525, 15.936], [-16.775, 12.381, 16.036], [-0.58, 8.437, 15.851], [-2.459, 12.033, 18.299], [-6.442, 8.119, 18.258], [-7.182, 10.821, 18.256], [-11.915, 9.378, 18.283], [-7.937, 13.411, 18.424], [-12.602, 12.031, 18.246], [-14.045, 17.364, 18.318], [-13.346, 14.713, 18.298], [-1.006, 6.834, 18.276], [-1.738, 9.423, 18.256], [0.231, 11.418, 18.305], [-3.726, 7.487, 18.291], [-4.44, 10.1, 18.266], [-9.149, 8.778, 18.016], [-5.116, 12.751, 18.289], [-9.894, 11.365, 18.217], [-11.335, 16.672, 18.23], [-10.674, 14.04, 18.27], [-15.263, 12.744, 18.191], [-16.034, 15.339, 18.232], [-0.933, 12.505, 20.606], [-4.912, 8.565, 20.606], [-5.636, 11.192, 20.606], [-10.34, 9.878, 20.606], [-6.361, 13.818, 20.606], [-11.064, 12.505, 20.606], [-15.768, 11.192, 20.606], [-11.789, 15.131, 20.606], [-16.493, 13.818, 20.606], [-0.208, 9.878, 20.606], [1.781, 11.848, 20.606], [-2.198, 7.909, 20.606], [-2.922, 10.535, 20.606], [-7.626, 9.222, 20.606], [-3.647, 13.161, 20.606], [-8.35, 11.848, 20.606], [-13.054, 10.535, 20.606], [-9.075, 14.474, 20.606], [-13.779, 13.161, 20.606], [-14.503, 15.788, 20.606], [-2.665, 6.364, 22.914], [-3.39, 8.99, 22.914], [-4.114, 11.616, 22.914], [-8.818, 10.303, 22.914], [-4.839, 14.243, 22.914], [-9.542, 12.93, 22.914], [-14.246, 11.616, 22.914], [-10.267, 15.556, 22.914], [-14.97, 14.243, 22.914], [-15.695, 16.869, 22.914], [-1.4, 10.96, 22.914], [-5.379, 7.02, 22.914], [-6.104, 9.647, 22.914], [-7.553, 14.899, 22.914], [-6.828, 12.273, 22.914], [-11.532, 10.96, 22.914], [-12.981, 16.212, 22.914], [-12.256, 13.586, 22.914], [-16.96, 12.273, 22.914], [-0.676, 8.334, 22.914]]}, "structure_relaxed_by_DFT": {"cell_angstrom": [[3.255, 6.566, 0.0], [-17.009, 6.566, 0.0], [0.0, 0.0, 28.413]], "elements": ["O", "O", "O", "O", "O", "O", "O", "O", "O", "Zr", "Zr", "Zr", "O", "O", "O", "Zr", "Zr", "Zr", "Zr", "Zr", "Zr", "O", "O", "O", "Zr", "Zr", "Zr", "O", "O", "O", "O", "O", "O", "O", "O", "O", "O", "O", "O", "O", "O", "O", "O", "O", "O", "Zr", "Zr", "Zr", "O", "O", "O", "Zr", "Zr", "Zr", "Zr", "Zr", "Zr", "O", "O", "O", "Zr", "Zr", "Zr", "O", "O", "O", "O", "O", "O", "O", "O", "O", "O", "O", "O", "O", "O", "O", "O", "O", "O", "Zr", "Zr", "Zr", "O", "O", "O", "Zr", "Zr", "Zr", "Zr", "Zr", "Zr", "O", "O", "O", "Zr", "Zr", "Zr", "O", "O", "O", "O", "O", "O", "O", "O", "O", "Ti", "Ti", "Ti", "Ti", "Ti", "Ti", "Ti", "Ti", "Ti", "Ti", "Al", "Al", "Al", "Al", "Al", "Al", "Al", "Al", "Al", "Al", "Ti", "Ti", "Ti", "Ti", "Ti", "Ti", "Ti", "Ti", "Ti", "Ti", "Al", "Al", "Al", "Al", "Al", "Al", "Al", "Al", "Al", "Al", "Ti", "Ti", "Ti", "Ti", "Ti", "Ti", "Ti", "Ti", "Ti", "Ti", "Al", "Al", "Al", "Al", "Al", "Al", "Al", "Al", "Al", "Al", "Ti", "Ti", "Ti", "Ti", "Ti", "Ti", "Ti", "Ti", "Ti", "Ti", "Al", "Al", "Al", "Al", "Al", "Al", "Al", "Al", "Al", "Al"], "positions_angstrom": [[-8.527, 8.137, 5.5], [-1.772, 8.137, 5.5], [-15.281, 8.137, 5.5], [-5.552, 9.013, 5.938], [-2.052, 2.448, 5.938], [-12.307, 9.013, 5.938], [-10.285, 5.801, 6.017], [-3.531, 5.801, 6.017], [-13.785, 12.367, 6.017], [-3.543, 8.064, 6.373], [-0.044, 1.498, 6.373], [-10.298, 8.064, 6.373], [-6.641, 3.634, 6.358], [0.113, 3.634, 6.358], [-10.141, 10.199, 6.358], [-8.654, 4.407, 6.643], [-1.899, 4.407, 6.643], [-12.154, 10.973, 6.643], [-5.319, 5.115, 6.913], [1.436, 5.115, 6.913], [-12.073, 5.115, 6.913], [-7.284, 6.0, 6.698], [-0.53, 6.0, 6.698], [-14.039, 6.0, 6.698], [-7.156, 8.067, 6.938], [-3.656, 1.501, 6.938], [-13.91, 8.067, 6.938], [-7.359, 10.236, 7.44], [-3.859, 3.671, 7.44], [-14.114, 10.236, 7.44], [-5.155, 7.091, 7.634], [1.6, 7.091, 7.634], [-11.909, 7.091, 7.634], [-9.124, 8.015, 7.989], [-2.37, 8.015, 7.989], [-15.879, 8.015, 7.989], [-8.408, 4.09, 8.623], [-1.653, 4.09, 8.623], [-11.908, 10.656, 8.623], [-5.605, 4.805, 9.0], [1.15, 4.805, 9.0], [-12.359, 4.805, 9.0], [-6.884, 8.273, 9.226], [-3.384, 1.708, 9.226], [-13.639, 8.273, 9.226], [-7.13, 10.483, 9.546], [-3.63, 3.917, 9.546], [-13.884, 10.483, 9.546], [-10.166, 5.962, 9.634], [-3.412, 5.962, 9.634], [-13.666, 12.528, 9.634], [-5.38, 6.855, 9.808], [1.375, 6.855, 9.808], [-12.134, 6.855, 9.808], [-8.865, 7.52, 9.969], [-2.111, 7.52, 9.969], [-15.62, 7.52, 9.969], [-4.079, 8.4, 10.152], [-0.577, 1.837, 10.192], [-10.828, 8.428, 10.124], [-7.129, 3.862, 10.251], [-0.35, 3.892, 10.268], [-10.623, 10.447, 10.236], [-7.348, 6.082, 10.512], [-0.604, 6.089, 10.571], [-14.122, 6.1, 10.553], [-8.62, 9.543, 10.767], [-5.148, 2.962, 10.748], [-15.382, 9.62, 10.796], [-9.11, 3.731, 11.179], [-2.288, 3.811, 11.12], [-12.613, 10.291, 11.157], [-5.245, 6.569, 11.922], [1.537, 6.279, 11.795], [-11.909, 6.492, 11.809], [-9.094, 7.195, 12.107], [-2.298, 7.154, 12.194], [-15.694, 7.468, 12.158], [-6.848, 4.137, 12.335], [-0.142, 4.123, 12.469], [-10.346, 10.696, 12.321], [-7.202, 6.302, 12.648], [-0.365, 6.31, 12.764], [-13.814, 6.435, 12.692], [-7.058, 8.332, 13.204], [-3.403, 1.786, 12.769], [-13.672, 8.46, 13.502], [-8.988, 9.211, 12.939], [-5.343, 2.743, 12.991], [1.332, 2.771, 13.202], [-5.577, 9.846, 13.214], [-2.091, 3.325, 13.135], [-12.257, 10.008, 13.163], [-7.665, 10.725, 13.531], [-4.058, 4.323, 13.125], [-14.304, 10.903, 13.565], [-3.765, 6.363, 13.389], [3.046, 6.369, 13.153], [-10.55, 6.224, 13.43], [-4.024, 8.522, 13.663], [-0.706, 1.774, 13.588], [-10.9, 8.421, 13.611], [-8.624, 5.27, 13.789], [-1.842, 5.292, 14.183], [-12.099, 12.009, 13.572], [-6.392, 6.422, 14.652], [1.057, 6.216, 14.465], [-12.57, 5.954, 14.22], [-2.548, 6.335, 16.003], [-3.398, 8.893, 15.69], [-4.053, 11.63, 15.821], [-8.483, 10.618, 15.611], [-4.472, 14.418, 15.53], [-9.364, 12.994, 16.013], [-14.23, 11.47, 15.685], [-10.286, 15.439, 15.765], [-14.885, 14.332, 15.639], [-15.609, 16.952, 16.055], [-1.363, 10.874, 15.894], [-5.212, 6.896, 16.037], [-5.951, 9.713, 16.148], [-7.249, 15.11, 15.528], [-6.625, 12.608, 16.188], [-11.46, 10.914, 16.03], [-12.936, 16.187, 16.071], [-12.288, 13.53, 15.976], [-16.831, 12.313, 16.013], [-0.623, 8.424, 15.862], [-2.459, 12.03, 18.258], [-6.44, 8.124, 18.239], [-7.174, 10.82, 18.244], [-11.94, 9.367, 18.259], [-7.958, 13.408, 18.401], [-12.627, 12.004, 18.246], [-14.055, 17.345, 18.284], [-13.368, 14.692, 18.291], [-1.002, 6.816, 18.231], [-1.749, 9.408, 18.246], [0.218, 11.397, 18.274], [-3.737, 7.464, 18.262], [-4.452, 10.095, 18.233], [-9.161, 8.783, 18.056], [-5.132, 12.762, 18.238], [-9.908, 11.36, 18.208], [-11.364, 16.635, 18.19], [-10.696, 14.019, 18.23], [-15.29, 12.721, 18.16], [-16.047, 15.332, 18.217], [-0.927, 12.496, 20.572], [-4.906, 8.557, 20.572], [-5.631, 11.183, 20.572], [-10.334, 9.87, 20.572], [-6.355, 13.81, 20.572], [-11.059, 12.496, 20.572], [-15.763, 11.183, 20.572], [-11.783, 15.123, 20.572], [-16.487, 13.81, 20.572], [-0.202, 9.87, 20.572], [1.787, 11.84, 20.572], [-2.192, 7.9, 20.572], [-2.917, 10.527, 20.572], [-7.62, 9.214, 20.572], [-3.641, 13.153, 20.572], [-8.345, 11.84, 20.572], [-13.049, 10.527, 20.572], [-9.069, 14.466, 20.572], [-13.773, 13.153, 20.572], [-14.498, 15.779, 20.572], [-2.66, 6.356, 22.88], [-3.384, 8.982, 22.88], [-4.108, 11.608, 22.88], [-8.812, 10.295, 22.88], [-4.833, 14.235, 22.88], [-9.537, 12.922, 22.88], [-14.24, 11.608, 22.88], [-10.261, 15.548, 22.88], [-14.965, 14.235, 22.88], [-15.689, 16.861, 22.88], [-1.394, 10.952, 22.88], [-5.374, 7.012, 22.88], [-6.098, 9.639, 22.88], [-7.547, 14.891, 22.88], [-6.823, 12.265, 22.88], [-11.526, 10.952, 22.88], [-12.975, 16.204, 22.88], [-12.251, 13.578, 22.88], [-16.954, 12.265, 22.88], [-0.67, 8.326, 22.88]]}, "notes_on_the_results": {"warnings": ["The ceramic's top, from which the height is taken, is at its highest O, and 0.37 Å above the bare face's. Of the atoms in its outer 1 Å, 6 of 13 O have risen by 0.11 to 0.42 Å, 4 of 13 O have sunk by 0.15 to 0.30 Å and 1 of 3 Zr has sunk by 0.25 Å. The rest have kept their heights within 0.1 Å."]}, "run_times": ["search of a film's placings with PET-MAD (188 atoms): 158 s on 16 vCPUs (Intel Xeon).", "r²SCAN+rVV10 relaxation of a slab, 5 runs (80 to 188 atoms): 78 to 813 s each on 16 vCPUs (AMD EPYC).", "r²SCAN+rVV10 levels of a slab (188 atoms): 124 s on 16 vCPUs (AMD EPYC)."]}